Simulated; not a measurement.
{"formula": "Ca3MnAl3Si2", "space_group": "P-62m", "property": "relaxed structure and formation energy", "method": {"name": "r²SCAN", "program": "dft", "known_error": "On magnetic metals in our tests, it missed measured formation enthalpies by 0.08 eV per atom and volumes by 2% on average. Its competing phases and elements may have used any of our builds. Put on one zero, their energies agreed within 0.13 meV per atom in nine of ten, but about one magnetic run in fifty ended in another state."}, "notes": ["A learned potential took the relaxation's first steps, and DFT finished it. No distortion of lower symmetry was looked for, except any that an order of spins or orbitals brings, so the crystal may be unstable against one.", "The hull is built from a list of measured and predicted phases of these elements, in the same method. Most of those were relaxed by a learned potential and then loosely by DFT, which in a few left the potential's cell as it was.", "In our tests the cohesive energies of 22 transition metals missed by 0.4 eV per atom on average, and a compound carries its elements' errors in proportion.", "The states at the Fermi level are averaged over about 0.1 eV.", "The formation energy is relative to fcc Ca, antiferromagnetic δ-Mn (lower in r²SCAN than its usual form), fcc Al and diamond Si.", "Our list of phases has no other structure of this formula, so none was compared.", "r²SCAN can give a metal moments that are too large, or that the real one lacks, and can choose the wrong order."], "values": {"formation_energy_eV_per_atom": -0.398, "energy_above_hull_meV_per_atom": 66, "cohesive_energy_eV_per_atom": 3.69, "band_gap_eV": 0.0, "states_at_fermi_level_per_eV_per_atom": 0.28, "unenhanced_sommerfeld_coefficient_mJ_per_K2_per_mol_of_atoms": 0.67, "density_g_per_cm3": 2.81, "volume_Å3_per_atom": 20.5, "magnetic_order": "ferromagnetic", "kind_of_order_is_decided_in_this_method": true, "net_moment_μB_per_formula_unit": 3.58, "dimensions_of_bonding": 3, "is_polar": false, "nearest_neighbours_Å": {"Al–Si": 2.69, "Mn–Al": 2.78, "Ca–Mn": 2.97}, "neighbours": {"Ca": "1 Mn at 2.97 Å, 4 Si at 3.02 Å, 6 Al (2 at 3.18 and 4 at 3.40 Å) and 4 Ca at 3.58 Å", "Mn": "6 Al at 2.78 Å and 3 Ca at 2.97 Å", "Al": "2 Si at 2.69 Å, 2 Mn at 2.78 Å, 2 Al at 2.92 Å and 6 Ca (2 at 3.18 and 4 at 3.40 Å)", "Si": "3 Al at 2.69 Å and 6 Ca at 3.02 Å"}, "lowest_mixture_of_other_formulas": [{"formula": "CaSi", "space_group": "Cmcm", "share_of_atoms": 0.444, "formation_energy_eV_per_atom": -0.609, "structure_is_from": "the Materials Project"}, {"formula": "CaAl2", "space_group": "Fd-3m", "share_of_atoms": 0.333, "formation_energy_eV_per_atom": -0.363, "structure_is_from": "the Materials Project"}, {"formula": "MnAl", "space_group": "P4/mmm", "share_of_atoms": 0.222, "formation_energy_eV_per_atom": -0.324, "structure_is_from": "the Materials Project"}], "energy_above_that_mixture_meV_per_atom": 66}, "structure": {"cell": {"a": 6.946, "c": 4.415}, "sites": [["Ca", "3f", 0.4276, 0, 0], ["Mn", "1a", 0, 0, 0], ["Al", "3g", 0.7575, 0, 0.5], ["Si", "2d", "1/3", "2/3", 0.5]], "relaxed_in": "r²SCAN", "before_relaxation": {"source": "a calculated one from the Alexandria database", "space_group": "P-62m", "cell": {"a": 6.943, "c": 4.403}, "sites": [["Ca", "3f", 0.4259, 0, 0], ["Mn", "1a", 0, 0, 0], ["Al", "3g", 0.7601, 0, 0.5], ["Si", "2d", "1/3", "2/3", 0.5]]}}, "notes_on_the_results": {"notes": ["Its electrons could fill whole bands, but these overlap the next by at least 1.44 eV."]}, "run_times": {"relaxation_and_ground_state": ["The learned potential PET-OMat, first guess at the structure, which DFT may not use (9 atoms): 8 s on 4 vCPUs (Intel Xeon).", "r²SCAN single point, 7 runs (spin-polarised): from 6 s (9 atoms, 200 k-points, light settings) to 23 s (9 atoms, 528 k-points) on 4 vCPUs (AMD EPYC), summing to 1.7 min.", "r²SCAN single point, 5 runs (spin-polarised): from 13 s (18 atoms, 144 k-points, light settings) to 57 s (36 atoms, 132 k-points) on 16 vCPUs (AMD EPYC), summing to 2.4 min.", "r²SCAN relaxation, 3 runs (spin-polarised): from 12 s (9 atoms, 324 k-points, 5 steps) to 32 s (18 atoms, 240 k-points, 4 steps) on 16 vCPUs (AMD EPYC), summing to 66 s.", "r²SCAN single point with band energies (9 atoms, 528 k-points, bands at 130 k-points, spin-polarised): 15 s on 16 vCPUs (AMD EPYC).", "Together these used 67 vCPU-minutes."]}}